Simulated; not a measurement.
{"series": "Added H atoms in amorphous In–Mg–Zn oxide (In:Mg:Zn = 3:1:2)", "what_changes": "the site", "about": "These values are gathered from the members' own records, and the series may have further members that aren't given here. A pair of members is compared in the methods that have both. The methods disagree on it if two put it in opposite orders, each by more than any stated margin, and it's otherwise too close to tell if one is within that margin. Signs are counted likewise. A percentage is null where the mean size is within the margin. Agreement between methods doesn't show that they're right.", "quantities": [{"quantity": "the level (+1/−1) from the conduction edge, in eV", "methods_and_checks": ["Plane-wave PAW DFT, in periodic amorphous cells of 52 to 72 metal atoms that a learned potential quenched and r²SCAN relaxed. r²SCAN found the structures, and the hybrids are single points there. DD-PBE0 has 1/ε∞ of exact exchange, and HISS is a double range-separated hybrid. \"HSE06, relaxed\" is no single point, but has each structure converged again in HSE06. At each charge DFT relaxed starting structures about the site, and for a full shell that stayed there a learned potential proposed more. The lowest form at the site was taken, which needn't be the lowest in the cell. Where hops were searched, it then settled, step by step, into any lower minimum that it reaches with its electrons kept, either over less than 0.2 eV or, if that minimum is no hop away, by a way no higher than its lowest hop. Values are for the settled form unless they say otherwise. H was searched throughout one sphere, of radius 3.5 Å about an O, so its forms lie at different places. At +1 it's a hydroxyl. At −1 it was searched as H⁻ on metal, and separately as a hydroxyl beside two electrons that metals trap within 4.2 Å of the H, and a level takes the lower of those in each method unless it says otherwise. That second search mostly began by drawing two metals together as the O between them made way, or by making room for a lone pair on any Sn, Sb or Ge. It had no learned potential, hops or settling, so how fast its form arises is unknown, and charge 0 wasn't started from it. A formation energy has the Fermi level at the conduction edge, counts O from ½O₂ and H from ½H₂ at rest, and has Kumagai and Oba's correction for a charge's images. A level (q/q′) is the Fermi level at which those charges tie. Levels are counted from the same method's conduction edge in the perfect cell, with its atoms at rest, so a negative one is in the gap and a positive one in the band. A site that has no such form, as one that traps nothing, has no value. A random sample of defects was repeated, across some tens of amorphous oxides of In or Sn with various other cations. From each method's conduction edge, 136 levels lay on average 0.53 eV higher in r²SCAN than in the RPA with G₀W₀'s edge, and 0.38 higher in HSE06 (20 and 14% of G₀W₀'s gap). DD-PBE0's and HISS's differed from the RPA's by 2 and 4% of it (root mean squares), though their gaps are 19 and 23% wider. None of those was a one-electron level, or that of a hydroxyl's own search. Shallow forms may ionise in a larger cell. Nothing that this method gives for defects in this film has been checked against measurements. Against six measured amorphous oxides with Sn or Mg, HSE06's gaps were on average 31% too narrow, and HISS's and DD-PBE0's 12 and 15% off (root mean squares). What follows is of the same method in oxides of In, Ga and Zn alone. We found no measured thermodynamic level or formation energy of this defect in an amorphous film, so those and their trends with composition are unchecked. r²SCAN and HSE06 make H a shallow donor in crystalline ZnO, In₂O₃ and β-Ga₂O₃, as H or muonium is observed to be, while DD-PBE0 and HISS put its (+1/−1) level 0.3 eV under β-Ga₂O₃'s conduction edge. In dense amorphous InGaZnO₄ each method makes the lowest H⁺ stabler than the lowest H⁻ up to the conduction edge, in all eight cells, and in HSE06 no neutral atom was stable at any of 58 sites, as measured carriers and muons imply. A hydroxyl beside two trapped electrons, which was searched after that check, is stabler than the cell's lowest H⁺ at the edge in one of them in DD-PBE0 and HISS, and in none in r²SCAN or HSE06. With no bar set, H⁻'s filled level there (at the 50 or so sites where it stood out from the valence band) was on average 27% shallower in HSE06 than a measured state that grows with H but may be OH's, and 3 to 6% deeper in HISS and DD-PBE0. Five of hydrogen's harmonic wavenumbers in crystalline ZnO and In₂O₃ were 5.3% from measured ones in r²SCAN (root mean square, with the stretches' anharmonicity taken out), which just misses our bar of 5%. HSE06's gap of amorphous InGaZnO₄ is 21% under measured ones, and DD-PBE0's and HISS's are 8 to 9% over."], "members": [{"member": "cell 1, site 150", "r²SCAN": 0.68, "HSE06": 0.56, "DD-PBE0": 0.21, "HISS": 0.35, "HSE06, relaxed": 0.51}, {"member": "cell 1, site 90", "note": "Its defect led to a lower form of the cell. Its trapped form is shallow in r²SCAN.", "r²SCAN": 0.94, "HSE06": 0.83, "DD-PBE0": 0.5, "HISS": 0.65, "HSE06, relaxed": 0.78}, {"member": "cell 2, site 137", "r²SCAN": 1.06, "HSE06": 0.86, "DD-PBE0": 0.51, "HISS": 0.54, "HSE06, relaxed": 0.81}, {"member": "cell 2, site 157", "r²SCAN": 1.35, "HSE06": 1.19, "DD-PBE0": 0.84, "HISS": 0.9, "HSE06, relaxed": 1.17}, {"member": "cell 3, site 73", "r²SCAN": 0.64, "HSE06": 0.52, "DD-PBE0": 0.16, "HISS": 0.17, "HSE06, relaxed": 0.48}, {"member": "cell 3, site 80", "note": "Its trapped form is shallow in r²SCAN.", "r²SCAN": 1.0, "HSE06": 0.92, "DD-PBE0": 0.59, "HISS": 0.78, "HSE06, relaxed": 0.87}, {"member": "cell 4, site 116", "note": "Its trapped form is shallow in r²SCAN.", "r²SCAN": 0.86, "HSE06": 0.72, "DD-PBE0": 0.37, "HISS": 0.44}, {"member": "cell 4, site 130", "r²SCAN": 0.51, "HSE06": 0.35, "DD-PBE0": 0.0, "HISS": 0.09, "HSE06, relaxed": 0.31}, {"member": "cell 5, site 115", "r²SCAN": 0.69, "HSE06": 0.46, "DD-PBE0": 0.1, "HISS": 0.11, "HSE06, relaxed": 0.42}, {"member": "cell 5, site 95", "r²SCAN": 1.09, "HSE06": 0.89, "DD-PBE0": 0.53, "HISS": 0.53, "HSE06, relaxed": 0.86}, {"member": "cell 6, site 120", "r²SCAN": 0.79, "HSE06": 0.71, "DD-PBE0": 0.36, "HISS": 0.51, "HSE06, relaxed": 0.67}, {"member": "cell 6, site 144", "note": "Its trapped form is shallow in r²SCAN.", "r²SCAN": 0.61, "HSE06": 0.41, "DD-PBE0": 0.06, "HISS": 0.09, "HSE06, relaxed": 0.38}], "agreement": {"margin": 0.05, "all methods": {"on_each_member's_sign": {"agree": 11, "disagree": 0, "too_close_to_tell": 1}, "on_each_pair's_order": {"agree": 51, "disagree": 5, "too_close_to_tell": 10}}, "HSE06 against r²SCAN": {"on_each_member's_sign": {"agree": 12, "disagree": 0}, "on_each_pair's_order": {"agree": 56, "disagree": 1, "too_close_to_tell": 9}, "mean_difference": -0.15, "mean_absolute_difference_as_percent_of_the_mean_size": 17.6, "mean_absolute_difference_in_changes_between_members_as_percent_of_their_mean_size": 20.6}, "DD-PBE0 against r²SCAN": {"on_each_member's_sign": {"agree": 11, "disagree": 0, "too_close_to_tell": 1}, "on_each_pair's_order": {"agree": 55, "disagree": 2, "too_close_to_tell": 9}, "mean_difference": -0.499, "mean_absolute_difference_as_percent_of_the_mean_size": 58.6, "mean_absolute_difference_in_changes_between_members_as_percent_of_their_mean_size": 23.4}, "HISS against r²SCAN": {"on_each_member's_sign": {"agree": 12, "disagree": 0}, "on_each_pair's_order": {"agree": 51, "disagree": 5, "too_close_to_tell": 10}, "mean_difference": -0.422, "mean_absolute_difference_as_percent_of_the_mean_size": 49.5, "mean_absolute_difference_in_changes_between_members_as_percent_of_their_mean_size": 48.7}, "HSE06, relaxed against r²SCAN": {"on_each_member's_sign": {"agree": 11, "disagree": 0}, "on_each_pair's_order": {"agree": 46, "disagree": 1, "too_close_to_tell": 8}, "mean_difference": -0.191, "mean_absolute_difference_as_percent_of_the_mean_size": 22.4, "mean_absolute_difference_in_changes_between_members_as_percent_of_their_mean_size": 19.5}}}, {"quantity": "the level (+1/−1) from the conduction edge once each charge has made the most downhill of its lowest few hops, if any, in eV", "methods_and_checks": ["Plane-wave PAW DFT, in periodic amorphous cells of 52 to 72 metal atoms that a learned potential quenched and r²SCAN relaxed. r²SCAN found the structures, and the hybrids are single points there. DD-PBE0 has 1/ε∞ of exact exchange, and HISS is a double range-separated hybrid. \"HSE06, relaxed\" is no single point, but has each structure converged again in HSE06. At each charge DFT relaxed starting structures about the site, and for a full shell that stayed there a learned potential proposed more. The lowest form at the site was taken, which needn't be the lowest in the cell. Where hops were searched, it then settled, step by step, into any lower minimum that it reaches with its electrons kept, either over less than 0.2 eV or, if that minimum is no hop away, by a way no higher than its lowest hop. Values are for the settled form unless they say otherwise. H was searched throughout one sphere, of radius 3.5 Å about an O, so its forms lie at different places. At +1 it's a hydroxyl. At −1 it was searched as H⁻ on metal, and separately as a hydroxyl beside two electrons that metals trap within 4.2 Å of the H, and a level takes the lower of those in each method unless it says otherwise. That second search mostly began by drawing two metals together as the O between them made way, or by making room for a lone pair on any Sn, Sb or Ge. It had no learned potential, hops or settling, so how fast its form arises is unknown, and charge 0 wasn't started from it. A formation energy has the Fermi level at the conduction edge, counts O from ½O₂ and H from ½H₂ at rest, and has Kumagai and Oba's correction for a charge's images. A level (q/q′) is the Fermi level at which those charges tie. Levels are counted from the same method's conduction edge in the perfect cell, with its atoms at rest, so a negative one is in the gap and a positive one in the band. A site that has no such form, as one that traps nothing, has no value. A random sample of defects was repeated, across some tens of amorphous oxides of In or Sn with various other cations. From each method's conduction edge, 136 levels lay on average 0.53 eV higher in r²SCAN than in the RPA with G₀W₀'s edge, and 0.38 higher in HSE06 (20 and 14% of G₀W₀'s gap). DD-PBE0's and HISS's differed from the RPA's by 2 and 4% of it (root mean squares), though their gaps are 19 and 23% wider. None of those was a one-electron level, or that of a hydroxyl's own search. Shallow forms may ionise in a larger cell. Nothing that this method gives for defects in this film has been checked against measurements. Against six measured amorphous oxides with Sn or Mg, HSE06's gaps were on average 31% too narrow, and HISS's and DD-PBE0's 12 and 15% off (root mean squares). What follows is of the same method in oxides of In, Ga and Zn alone. We found no measured thermodynamic level or formation energy of this defect in an amorphous film, so those and their trends with composition are unchecked. r²SCAN and HSE06 make H a shallow donor in crystalline ZnO, In₂O₃ and β-Ga₂O₃, as H or muonium is observed to be, while DD-PBE0 and HISS put its (+1/−1) level 0.3 eV under β-Ga₂O₃'s conduction edge. In dense amorphous InGaZnO₄ each method makes the lowest H⁺ stabler than the lowest H⁻ up to the conduction edge, in all eight cells, and in HSE06 no neutral atom was stable at any of 58 sites, as measured carriers and muons imply. A hydroxyl beside two trapped electrons, which was searched after that check, is stabler than the cell's lowest H⁺ at the edge in one of them in DD-PBE0 and HISS, and in none in r²SCAN or HSE06. With no bar set, H⁻'s filled level there (at the 50 or so sites where it stood out from the valence band) was on average 27% shallower in HSE06 than a measured state that grows with H but may be OH's, and 3 to 6% deeper in HISS and DD-PBE0. Five of hydrogen's harmonic wavenumbers in crystalline ZnO and In₂O₃ were 5.3% from measured ones in r²SCAN (root mean square, with the stretches' anharmonicity taken out), which just misses our bar of 5%. HSE06's gap of amorphous InGaZnO₄ is 21% under measured ones, and DD-PBE0's and HISS's are 8 to 9% over."], "members": [{"member": "cell 1, site 150", "r²SCAN": 0.68, "HSE06": 0.56, "DD-PBE0": 0.21, "HISS": 0.35, "HSE06, relaxed": 0.51}, {"member": "cell 1, site 90", "note": "Its defect led to a lower form of the cell. Its trapped form is shallow in r²SCAN.", "r²SCAN": 0.94, "HSE06": 0.83, "DD-PBE0": 0.5, "HISS": 0.65, "HSE06, relaxed": 0.78}, {"member": "cell 2, site 137", "r²SCAN": 1.06, "HSE06": 0.86, "DD-PBE0": 0.51, "HISS": 0.54, "HSE06, relaxed": 0.81}, {"member": "cell 2, site 157", "r²SCAN": 1.35, "HSE06": 1.19, "DD-PBE0": 0.84, "HISS": 0.9, "HSE06, relaxed": 1.17}, {"member": "cell 3, site 73", "r²SCAN": 0.77, "HSE06": 0.61, "DD-PBE0": 0.26, "HISS": 0.26, "HSE06, relaxed": 0.58}, {"member": "cell 3, site 80", "note": "Its trapped form is shallow in r²SCAN.", "r²SCAN": 1.0, "HSE06": 0.92, "DD-PBE0": 0.59, "HISS": 0.78, "HSE06, relaxed": 0.87}, {"member": "cell 4, site 116", "note": "Its trapped form is shallow in r²SCAN.", "r²SCAN": 0.79, "HSE06": 0.65, "DD-PBE0": 0.3, "HISS": 0.4}, {"member": "cell 4, site 130", "r²SCAN": 0.51, "HSE06": 0.35, "DD-PBE0": 0.0, "HISS": 0.09, "HSE06, relaxed": 0.31}, {"member": "cell 5, site 115", "r²SCAN": 0.69, "HSE06": 0.46, "DD-PBE0": 0.1, "HISS": 0.11, "HSE06, relaxed": 0.42}, {"member": "cell 5, site 95", "r²SCAN": 1.21, "HSE06": 1.06, "DD-PBE0": 0.7, "HISS": 0.77, "HSE06, relaxed": 1.03}, {"member": "cell 6, site 120", "r²SCAN": 0.79, "HSE06": 0.71, "DD-PBE0": 0.36, "HISS": 0.51, "HSE06, relaxed": 0.67}, {"member": "cell 6, site 144", "note": "Its trapped form is shallow in r²SCAN.", "r²SCAN": 0.61, "HSE06": 0.41, "DD-PBE0": 0.06, "HISS": 0.09, "HSE06, relaxed": 0.38}], "agreement": {"margin": 0.05, "all methods": {"on_each_member's_sign": {"agree": 11, "disagree": 0, "too_close_to_tell": 1}, "on_each_pair's_order": {"agree": 53, "disagree": 3, "too_close_to_tell": 10}}, "HSE06 against r²SCAN": {"on_each_member's_sign": {"agree": 12, "disagree": 0}, "on_each_pair's_order": {"agree": 58, "disagree": 1, "too_close_to_tell": 7}, "mean_difference": -0.149, "mean_absolute_difference_as_percent_of_the_mean_size": 17.2, "mean_absolute_difference_in_changes_between_members_as_percent_of_their_mean_size": 18.8}, "DD-PBE0 against r²SCAN": {"on_each_member's_sign": {"agree": 11, "disagree": 0, "too_close_to_tell": 1}, "on_each_pair's_order": {"agree": 58, "disagree": 1, "too_close_to_tell": 7}, "mean_difference": -0.498, "mean_absolute_difference_as_percent_of_the_mean_size": 57.4, "mean_absolute_difference_in_changes_between_members_as_percent_of_their_mean_size": 21.1}, "HISS against r²SCAN": {"on_each_member's_sign": {"agree": 12, "disagree": 0}, "on_each_pair's_order": {"agree": 53, "disagree": 3, "too_close_to_tell": 10}, "mean_difference": -0.413, "mean_absolute_difference_as_percent_of_the_mean_size": 47.6, "mean_absolute_difference_in_changes_between_members_as_percent_of_their_mean_size": 45.6}, "HSE06, relaxed against r²SCAN": {"on_each_member's_sign": {"agree": 11, "disagree": 0}, "on_each_pair's_order": {"agree": 50, "disagree": 1, "too_close_to_tell": 4}, "mean_difference": -0.189, "mean_absolute_difference_as_percent_of_the_mean_size": 21.6, "mean_absolute_difference_in_changes_between_members_as_percent_of_their_mean_size": 17.7}}}, {"quantity": "the formation energy at charge +1, in eV", "methods_and_checks": ["Plane-wave PAW DFT, in periodic amorphous cells of 52 to 72 metal atoms that a learned potential quenched and r²SCAN relaxed. r²SCAN found the structures, and the hybrids are single points there. DD-PBE0 has 1/ε∞ of exact exchange, and HISS is a double range-separated hybrid. \"HSE06, relaxed\" is no single point, but has each structure converged again in HSE06. At each charge DFT relaxed starting structures about the site, and for a full shell that stayed there a learned potential proposed more. The lowest form at the site was taken, which needn't be the lowest in the cell. Where hops were searched, it then settled, step by step, into any lower minimum that it reaches with its electrons kept, either over less than 0.2 eV or, if that minimum is no hop away, by a way no higher than its lowest hop. Values are for the settled form unless they say otherwise. H was searched throughout one sphere, of radius 3.5 Å about an O, so its forms lie at different places. At +1 it's a hydroxyl. At −1 it was searched as H⁻ on metal, and separately as a hydroxyl beside two electrons that metals trap within 4.2 Å of the H, and a level takes the lower of those in each method unless it says otherwise. That second search mostly began by drawing two metals together as the O between them made way, or by making room for a lone pair on any Sn, Sb or Ge. It had no learned potential, hops or settling, so how fast its form arises is unknown, and charge 0 wasn't started from it. A formation energy has the Fermi level at the conduction edge, counts O from ½O₂ and H from ½H₂ at rest, and has Kumagai and Oba's correction for a charge's images. A level (q/q′) is the Fermi level at which those charges tie. Levels are counted from the same method's conduction edge in the perfect cell, with its atoms at rest, so a negative one is in the gap and a positive one in the band. A site that has no such form, as one that traps nothing, has no value. A random sample of defects was repeated, across some tens of amorphous oxides of In or Sn with various other cations. From each method's conduction edge, 136 levels lay on average 0.53 eV higher in r²SCAN than in the RPA with G₀W₀'s edge, and 0.38 higher in HSE06 (20 and 14% of G₀W₀'s gap). DD-PBE0's and HISS's differed from the RPA's by 2 and 4% of it (root mean squares), though their gaps are 19 and 23% wider. None of those was a one-electron level, or that of a hydroxyl's own search. Shallow forms may ionise in a larger cell. Nothing that this method gives for defects in this film has been checked against measurements. Against six measured amorphous oxides with Sn or Mg, HSE06's gaps were on average 31% too narrow, and HISS's and DD-PBE0's 12 and 15% off (root mean squares). What follows is of the same method in oxides of In, Ga and Zn alone. We found no measured thermodynamic level or formation energy of this defect in an amorphous film, so those and their trends with composition are unchecked. r²SCAN and HSE06 make H a shallow donor in crystalline ZnO, In₂O₃ and β-Ga₂O₃, as H or muonium is observed to be, while DD-PBE0 and HISS put its (+1/−1) level 0.3 eV under β-Ga₂O₃'s conduction edge. In dense amorphous InGaZnO₄ each method makes the lowest H⁺ stabler than the lowest H⁻ up to the conduction edge, in all eight cells, and in HSE06 no neutral atom was stable at any of 58 sites, as measured carriers and muons imply. A hydroxyl beside two trapped electrons, which was searched after that check, is stabler than the cell's lowest H⁺ at the edge in one of them in DD-PBE0 and HISS, and in none in r²SCAN or HSE06. With no bar set, H⁻'s filled level there (at the 50 or so sites where it stood out from the valence band) was on average 27% shallower in HSE06 than a measured state that grows with H but may be OH's, and 3 to 6% deeper in HISS and DD-PBE0. Five of hydrogen's harmonic wavenumbers in crystalline ZnO and In₂O₃ were 5.3% from measured ones in r²SCAN (root mean square, with the stretches' anharmonicity taken out), which just misses our bar of 5%. HSE06's gap of amorphous InGaZnO₄ is 21% under measured ones, and DD-PBE0's and HISS's are 8 to 9% over."], "members": [{"member": "cell 1, site 150", "note": "Its own metals are In2.", "r²SCAN": -0.95, "DD-PBE0": -0.51, "HISS": -0.64, "HSE06, relaxed": -0.79}, {"member": "cell 1, site 90", "note": "Its own metals are InMg2. Its defect led to a lower form of the cell.", "r²SCAN": -1.03, "HSE06": -0.83, "DD-PBE0": -0.47, "HISS": -0.4, "HSE06, relaxed": -0.79}, {"member": "cell 2, site 137", "note": "Its own metals are InMg2.", "r²SCAN": -1.29, "HSE06": -1.17, "DD-PBE0": -0.83, "HISS": -0.9, "HSE06, relaxed": -1.14}, {"member": "cell 2, site 157", "note": "Its own metals are In2Mg.", "r²SCAN": -1.15, "HSE06": -1.07, "DD-PBE0": -0.73, "HISS": -0.82, "HSE06, relaxed": -1.05}, {"member": "cell 3, site 73", "note": "Its own metals are In2Mg.", "r²SCAN": -0.56, "HSE06": -0.45, "DD-PBE0": -0.1, "HISS": -0.12, "HSE06, relaxed": -0.42}, {"member": "cell 3, site 80", "note": "Its own metals are In2Mg.", "r²SCAN": -1.24, "HSE06": -1.21, "DD-PBE0": -0.87, "HISS": -1.01, "HSE06, relaxed": -1.17}, {"member": "cell 4, site 116", "note": "Its own metals are In2Mg.", "r²SCAN": -1.32, "HSE06": -1.16, "DD-PBE0": -0.81, "HISS": -0.82}, {"member": "cell 4, site 130", "note": "Its own metals are In3.", "HSE06, relaxed": -0.59}, {"member": "cell 5, site 115", "note": "Its own metals are In2Mg.", "r²SCAN": -0.64, "HSE06": -0.51, "DD-PBE0": -0.16, "HISS": -0.21, "HSE06, relaxed": -0.48}, {"member": "cell 5, site 95", "note": "Its own metals are InMg.", "r²SCAN": -1.1, "HSE06": -0.88, "DD-PBE0": -0.52, "HISS": -0.46}, {"member": "cell 6, site 120", "note": "Its own metals are In2Mg.", "r²SCAN": -0.93, "HSE06": -0.8, "DD-PBE0": -0.45, "HISS": -0.48, "HSE06, relaxed": -0.75}, {"member": "cell 6, site 144", "note": "Its own metals are InZn2.", "r²SCAN": -0.99, "HSE06": -0.83, "DD-PBE0": -0.48, "HISS": -0.49, "HSE06, relaxed": -0.79}]}, {"quantity": "the formation energy at charge −1, in eV", "methods_and_checks": ["Plane-wave PAW DFT, in periodic amorphous cells of 52 to 72 metal atoms that a learned potential quenched and r²SCAN relaxed. r²SCAN found the structures, and the hybrids are single points there. DD-PBE0 has 1/ε∞ of exact exchange, and HISS is a double range-separated hybrid. \"HSE06, relaxed\" is no single point, but has each structure converged again in HSE06. At each charge DFT relaxed starting structures about the site, and for a full shell that stayed there a learned potential proposed more. The lowest form at the site was taken, which needn't be the lowest in the cell. Where hops were searched, it then settled, step by step, into any lower minimum that it reaches with its electrons kept, either over less than 0.2 eV or, if that minimum is no hop away, by a way no higher than its lowest hop. Values are for the settled form unless they say otherwise. H was searched throughout one sphere, of radius 3.5 Å about an O, so its forms lie at different places. At +1 it's a hydroxyl. At −1 it was searched as H⁻ on metal, and separately as a hydroxyl beside two electrons that metals trap within 4.2 Å of the H, and a level takes the lower of those in each method unless it says otherwise. That second search mostly began by drawing two metals together as the O between them made way, or by making room for a lone pair on any Sn, Sb or Ge. It had no learned potential, hops or settling, so how fast its form arises is unknown, and charge 0 wasn't started from it. A formation energy has the Fermi level at the conduction edge, counts O from ½O₂ and H from ½H₂ at rest, and has Kumagai and Oba's correction for a charge's images. A level (q/q′) is the Fermi level at which those charges tie. Levels are counted from the same method's conduction edge in the perfect cell, with its atoms at rest, so a negative one is in the gap and a positive one in the band. A site that has no such form, as one that traps nothing, has no value. A random sample of defects was repeated, across some tens of amorphous oxides of In or Sn with various other cations. From each method's conduction edge, 136 levels lay on average 0.53 eV higher in r²SCAN than in the RPA with G₀W₀'s edge, and 0.38 higher in HSE06 (20 and 14% of G₀W₀'s gap). DD-PBE0's and HISS's differed from the RPA's by 2 and 4% of it (root mean squares), though their gaps are 19 and 23% wider. None of those was a one-electron level, or that of a hydroxyl's own search. Shallow forms may ionise in a larger cell. Nothing that this method gives for defects in this film has been checked against measurements. Against six measured amorphous oxides with Sn or Mg, HSE06's gaps were on average 31% too narrow, and HISS's and DD-PBE0's 12 and 15% off (root mean squares). What follows is of the same method in oxides of In, Ga and Zn alone. We found no measured thermodynamic level or formation energy of this defect in an amorphous film, so those and their trends with composition are unchecked. r²SCAN and HSE06 make H a shallow donor in crystalline ZnO, In₂O₃ and β-Ga₂O₃, as H or muonium is observed to be, while DD-PBE0 and HISS put its (+1/−1) level 0.3 eV under β-Ga₂O₃'s conduction edge. In dense amorphous InGaZnO₄ each method makes the lowest H⁺ stabler than the lowest H⁻ up to the conduction edge, in all eight cells, and in HSE06 no neutral atom was stable at any of 58 sites, as measured carriers and muons imply. A hydroxyl beside two trapped electrons, which was searched after that check, is stabler than the cell's lowest H⁺ at the edge in one of them in DD-PBE0 and HISS, and in none in r²SCAN or HSE06. With no bar set, H⁻'s filled level there (at the 50 or so sites where it stood out from the valence band) was on average 27% shallower in HSE06 than a measured state that grows with H but may be OH's, and 3 to 6% deeper in HISS and DD-PBE0. Five of hydrogen's harmonic wavenumbers in crystalline ZnO and In₂O₃ were 5.3% from measured ones in r²SCAN (root mean square, with the stretches' anharmonicity taken out), which just misses our bar of 5%. HSE06's gap of amorphous InGaZnO₄ is 21% under measured ones, and DD-PBE0's and HISS's are 8 to 9% over."], "members": [{"member": "cell 1, site 150", "r²SCAN": 0.41, "HSE06": 0.26, "DD-PBE0": -0.08, "HISS": 0.07}, {"member": "cell 1, site 90", "note": "Its defect led to a lower form of the cell. Its trapped form is shallow in r²SCAN.", "r²SCAN": 0.86, "HSE06": 0.83, "DD-PBE0": 0.53, "HISS": 0.9, "HSE06, relaxed": 0.76}, {"member": "cell 2, site 137", "r²SCAN": 0.83, "HSE06": 0.55, "DD-PBE0": 0.19, "HISS": 0.17, "HSE06, relaxed": 0.48}, {"member": "cell 2, site 157", "r²SCAN": 1.55, "HSE06": 1.31, "DD-PBE0": 0.95, "HISS": 0.97, "HSE06, relaxed": 1.28}, {"member": "cell 3, site 73", "r²SCAN": 0.73, "HSE06": 0.58, "DD-PBE0": 0.22, "HISS": 0.21, "HSE06, relaxed": 0.55}, {"member": "cell 3, site 80", "note": "Its trapped form is shallow in r²SCAN.", "r²SCAN": 0.77, "HSE06": 0.64, "DD-PBE0": 0.3, "HISS": 0.54, "HSE06, relaxed": 0.58}, {"member": "cell 4, site 116", "note": "Its trapped form is shallow in r²SCAN.", "r²SCAN": 0.4, "HSE06": 0.29, "DD-PBE0": -0.06, "HISS": 0.07, "HSE06, relaxed": 0.26}, {"member": "cell 4, site 130", "r²SCAN": 0.17, "HSE06": 0.06, "HISS": -0.05, "HSE06, relaxed": 0.02}, {"member": "cell 5, site 115", "r²SCAN": 0.75, "HSE06": 0.42, "DD-PBE0": 0.04, "HISS": 0.0, "HSE06, relaxed": 0.36}, {"member": "cell 5, site 95", "r²SCAN": 1.09, "HSE06": 0.9, "DD-PBE0": 0.53, "HISS": 0.6, "HSE06, relaxed": 0.87}, {"member": "cell 6, site 120", "r²SCAN": 0.66, "HSE06": 0.61, "HISS": 0.53, "HSE06, relaxed": 0.59}, {"member": "cell 6, site 144", "note": "Its trapped form is shallow in r²SCAN.", "r²SCAN": 0.22, "HSE06": 0.0, "DD-PBE0": -0.37, "HISS": -0.3, "HSE06, relaxed": -0.04}]}, {"quantity": "the level (+1/−1) from the conduction edge with H⁻ alone at −1, in eV", "methods_and_checks": ["Plane-wave PAW DFT, in periodic amorphous cells of 52 to 72 metal atoms that a learned potential quenched and r²SCAN relaxed. r²SCAN found the structures, and the hybrids are single points there. DD-PBE0 has 1/ε∞ of exact exchange, and HISS is a double range-separated hybrid. \"HSE06, relaxed\" is no single point, but has each structure converged again in HSE06. At each charge DFT relaxed starting structures about the site, and for a full shell that stayed there a learned potential proposed more. The lowest form at the site was taken, which needn't be the lowest in the cell. Where hops were searched, it then settled, step by step, into any lower minimum that it reaches with its electrons kept, either over less than 0.2 eV or, if that minimum is no hop away, by a way no higher than its lowest hop. Values are for the settled form unless they say otherwise. H was searched throughout one sphere, of radius 3.5 Å about an O, so its forms lie at different places. At +1 it's a hydroxyl. At −1 it was searched as H⁻ on metal, and separately as a hydroxyl beside two electrons that metals trap within 4.2 Å of the H, and a level takes the lower of those in each method unless it says otherwise. That second search mostly began by drawing two metals together as the O between them made way, or by making room for a lone pair on any Sn, Sb or Ge. It had no learned potential, hops or settling, so how fast its form arises is unknown, and charge 0 wasn't started from it. A formation energy has the Fermi level at the conduction edge, counts O from ½O₂ and H from ½H₂ at rest, and has Kumagai and Oba's correction for a charge's images. A level (q/q′) is the Fermi level at which those charges tie. Levels are counted from the same method's conduction edge in the perfect cell, with its atoms at rest, so a negative one is in the gap and a positive one in the band. A site that has no such form, as one that traps nothing, has no value. A random sample of defects was repeated, across some tens of amorphous oxides of In or Sn with various other cations. From each method's conduction edge, 136 levels lay on average 0.53 eV higher in r²SCAN than in the RPA with G₀W₀'s edge, and 0.38 higher in HSE06 (20 and 14% of G₀W₀'s gap). DD-PBE0's and HISS's differed from the RPA's by 2 and 4% of it (root mean squares), though their gaps are 19 and 23% wider. None of those was a one-electron level, or that of a hydroxyl's own search. Shallow forms may ionise in a larger cell. Nothing that this method gives for defects in this film has been checked against measurements. Against six measured amorphous oxides with Sn or Mg, HSE06's gaps were on average 31% too narrow, and HISS's and DD-PBE0's 12 and 15% off (root mean squares). What follows is of the same method in oxides of In, Ga and Zn alone. We found no measured thermodynamic level or formation energy of this defect in an amorphous film, so those and their trends with composition are unchecked. r²SCAN and HSE06 make H a shallow donor in crystalline ZnO, In₂O₃ and β-Ga₂O₃, as H or muonium is observed to be, while DD-PBE0 and HISS put its (+1/−1) level 0.3 eV under β-Ga₂O₃'s conduction edge. In dense amorphous InGaZnO₄ each method makes the lowest H⁺ stabler than the lowest H⁻ up to the conduction edge, in all eight cells, and in HSE06 no neutral atom was stable at any of 58 sites, as measured carriers and muons imply. A hydroxyl beside two trapped electrons, which was searched after that check, is stabler than the cell's lowest H⁺ at the edge in one of them in DD-PBE0 and HISS, and in none in r²SCAN or HSE06. With no bar set, H⁻'s filled level there (at the 50 or so sites where it stood out from the valence band) was on average 27% shallower in HSE06 than a measured state that grows with H but may be OH's, and 3 to 6% deeper in HISS and DD-PBE0. Five of hydrogen's harmonic wavenumbers in crystalline ZnO and In₂O₃ were 5.3% from measured ones in r²SCAN (root mean square, with the stretches' anharmonicity taken out), which just misses our bar of 5%. HSE06's gap of amorphous InGaZnO₄ is 21% under measured ones, and DD-PBE0's and HISS's are 8 to 9% over."], "members": [{"member": "cell 1, site 150", "r²SCAN": 0.93, "HSE06": 0.83, "DD-PBE0": 0.48, "HISS": 0.57, "HSE06, relaxed": 0.78}, {"member": "cell 1, site 90", "note": "Its defect led to a lower form of the cell.", "r²SCAN": 1.24, "HSE06": 1.07, "DD-PBE0": 0.71, "HISS": 0.68, "HSE06, relaxed": 1.04}, {"member": "cell 2, site 137", "r²SCAN": 1.39, "HSE06": 1.3, "DD-PBE0": 0.95, "HISS": 0.99, "HSE06, relaxed": 1.27}, {"member": "cell 2, site 157", "r²SCAN": 1.44, "HSE06": 1.33, "DD-PBE0": 0.98, "HISS": 1.04, "HSE06, relaxed": 1.31}, {"member": "cell 3, site 73", "r²SCAN": 0.64, "HSE06": 0.52, "DD-PBE0": 0.16, "HISS": 0.17, "HSE06, relaxed": 0.48}, {"member": "cell 3, site 80", "r²SCAN": 1.36, "HSE06": 1.28, "DD-PBE0": 0.93, "HISS": 0.99, "HSE06, relaxed": 1.25}, {"member": "cell 4, site 116", "r²SCAN": 1.01, "HSE06": 0.88, "DD-PBE0": 0.52, "HISS": 0.53}, {"member": "cell 4, site 130", "r²SCAN": 1.04, "HSE06": 0.83, "DD-PBE0": 0.47, "HISS": 0.41, "HSE06, relaxed": 0.8}, {"member": "cell 5, site 115", "r²SCAN": 0.95, "HSE06": 0.81, "DD-PBE0": 0.45, "HISS": 0.47, "HSE06, relaxed": 0.78}, {"member": "cell 5, site 95", "r²SCAN": 1.31, "HSE06": 1.07, "DD-PBE0": 0.7, "HISS": 0.61, "HSE06, relaxed": 1.04}, {"member": "cell 6, site 120", "r²SCAN": 1.22, "HSE06": 1.03, "DD-PBE0": 0.66, "HISS": 0.64, "HSE06, relaxed": 0.98}, {"member": "cell 6, site 144", "r²SCAN": 1.12, "HSE06": 1.07, "DD-PBE0": 0.72, "HISS": 0.78, "HSE06, relaxed": 1.05}], "agreement": {"margin": 0.05, "all methods": {"on_each_member's_sign": {"agree": 12, "disagree": 0}, "on_each_pair's_order": {"agree": 50, "disagree": 6, "too_close_to_tell": 10}}, "HSE06 against r²SCAN": {"on_each_member's_sign": {"agree": 12, "disagree": 0}, "on_each_pair's_order": {"agree": 51, "disagree": 0, "too_close_to_tell": 15}, "mean_difference": -0.136, "mean_absolute_difference_as_percent_of_the_mean_size": 11.9, "mean_absolute_difference_in_changes_between_members_as_percent_of_their_mean_size": 24.5}, "DD-PBE0 against r²SCAN": {"on_each_member's_sign": {"agree": 12, "disagree": 0}, "on_each_pair's_order": {"agree": 51, "disagree": 1, "too_close_to_tell": 14}, "mean_difference": -0.493, "mean_absolute_difference_as_percent_of_the_mean_size": 43.4, "mean_absolute_difference_in_changes_between_members_as_percent_of_their_mean_size": 27.4}, "HISS against r²SCAN": {"on_each_member's_sign": {"agree": 12, "disagree": 0}, "on_each_pair's_order": {"agree": 50, "disagree": 6, "too_close_to_tell": 10}, "mean_difference": -0.481, "mean_absolute_difference_as_percent_of_the_mean_size": 42.3, "mean_absolute_difference_in_changes_between_members_as_percent_of_their_mean_size": 49.5}, "HSE06, relaxed against r²SCAN": {"on_each_member's_sign": {"agree": 11, "disagree": 0}, "on_each_pair's_order": {"agree": 44, "disagree": 1, "too_close_to_tell": 10}, "mean_difference": -0.169, "mean_absolute_difference_as_percent_of_the_mean_size": 14.7, "mean_absolute_difference_in_changes_between_members_as_percent_of_their_mean_size": 26.4}}}, {"quantity": "the formation energy at charge −1 with H⁻ alone, in eV", "methods_and_checks": ["Plane-wave PAW DFT, in periodic amorphous cells of 52 to 72 metal atoms that a learned potential quenched and r²SCAN relaxed. r²SCAN found the structures, and the hybrids are single points there. DD-PBE0 has 1/ε∞ of exact exchange, and HISS is a double range-separated hybrid. \"HSE06, relaxed\" is no single point, but has each structure converged again in HSE06. At each charge DFT relaxed starting structures about the site, and for a full shell that stayed there a learned potential proposed more. The lowest form at the site was taken, which needn't be the lowest in the cell. Where hops were searched, it then settled, step by step, into any lower minimum that it reaches with its electrons kept, either over less than 0.2 eV or, if that minimum is no hop away, by a way no higher than its lowest hop. Values are for the settled form unless they say otherwise. H was searched throughout one sphere, of radius 3.5 Å about an O, so its forms lie at different places. At +1 it's a hydroxyl. At −1 it was searched as H⁻ on metal, and separately as a hydroxyl beside two electrons that metals trap within 4.2 Å of the H, and a level takes the lower of those in each method unless it says otherwise. That second search mostly began by drawing two metals together as the O between them made way, or by making room for a lone pair on any Sn, Sb or Ge. It had no learned potential, hops or settling, so how fast its form arises is unknown, and charge 0 wasn't started from it. A formation energy has the Fermi level at the conduction edge, counts O from ½O₂ and H from ½H₂ at rest, and has Kumagai and Oba's correction for a charge's images. A level (q/q′) is the Fermi level at which those charges tie. Levels are counted from the same method's conduction edge in the perfect cell, with its atoms at rest, so a negative one is in the gap and a positive one in the band. A site that has no such form, as one that traps nothing, has no value. A random sample of defects was repeated, across some tens of amorphous oxides of In or Sn with various other cations. From each method's conduction edge, 136 levels lay on average 0.53 eV higher in r²SCAN than in the RPA with G₀W₀'s edge, and 0.38 higher in HSE06 (20 and 14% of G₀W₀'s gap). DD-PBE0's and HISS's differed from the RPA's by 2 and 4% of it (root mean squares), though their gaps are 19 and 23% wider. None of those was a one-electron level, or that of a hydroxyl's own search. Shallow forms may ionise in a larger cell. Nothing that this method gives for defects in this film has been checked against measurements. Against six measured amorphous oxides with Sn or Mg, HSE06's gaps were on average 31% too narrow, and HISS's and DD-PBE0's 12 and 15% off (root mean squares). What follows is of the same method in oxides of In, Ga and Zn alone. We found no measured thermodynamic level or formation energy of this defect in an amorphous film, so those and their trends with composition are unchecked. r²SCAN and HSE06 make H a shallow donor in crystalline ZnO, In₂O₃ and β-Ga₂O₃, as H or muonium is observed to be, while DD-PBE0 and HISS put its (+1/−1) level 0.3 eV under β-Ga₂O₃'s conduction edge. In dense amorphous InGaZnO₄ each method makes the lowest H⁺ stabler than the lowest H⁻ up to the conduction edge, in all eight cells, and in HSE06 no neutral atom was stable at any of 58 sites, as measured carriers and muons imply. A hydroxyl beside two trapped electrons, which was searched after that check, is stabler than the cell's lowest H⁺ at the edge in one of them in DD-PBE0 and HISS, and in none in r²SCAN or HSE06. With no bar set, H⁻'s filled level there (at the 50 or so sites where it stood out from the valence band) was on average 27% shallower in HSE06 than a measured state that grows with H but may be OH's, and 3 to 6% deeper in HISS and DD-PBE0. Five of hydrogen's harmonic wavenumbers in crystalline ZnO and In₂O₃ were 5.3% from measured ones in r²SCAN (root mean square, with the stretches' anharmonicity taken out), which just misses our bar of 5%. HSE06's gap of amorphous InGaZnO₄ is 21% under measured ones, and DD-PBE0's and HISS's are 8 to 9% over."], "members": [{"member": "cell 1, site 150", "note": "Its own metals are In.", "r²SCAN": 0.9, "HSE06": 0.82, "DD-PBE0": 0.46, "HISS": 0.5, "HSE06, relaxed": 0.77}, {"member": "cell 1, site 90", "note": "Its own metals are MgZn. Its defect led to a lower form of the cell.", "r²SCAN": 1.45, "HSE06": 1.32, "DD-PBE0": 0.95, "HISS": 0.95, "HSE06, relaxed": 1.29}, {"member": "cell 2, site 137", "note": "Its own metals are In2.", "r²SCAN": 1.48, "HSE06": 1.42, "DD-PBE0": 1.07, "HISS": 1.08, "HSE06, relaxed": 1.39}, {"member": "cell 2, site 157", "note": "Its own metals are In3Mg.", "r²SCAN": 1.73, "HSE06": 1.6, "DD-PBE0": 1.24, "HISS": 1.26, "HSE06, relaxed": 1.56}, {"member": "cell 3, site 73", "note": "Its own metals are Zn2.", "r²SCAN": 0.73, "HSE06": 0.58, "DD-PBE0": 0.22, "HISS": 0.21, "HSE06, relaxed": 0.55}, {"member": "cell 3, site 80", "note": "Its own metals are In2.", "r²SCAN": 1.47, "HSE06": 1.36, "DD-PBE0": 0.99, "HISS": 0.96, "HSE06, relaxed": 1.32}, {"member": "cell 4, site 116", "note": "Its own metals are InZn.", "r²SCAN": 0.7, "HSE06": 0.6, "DD-PBE0": 0.24, "HISS": 0.25, "HSE06, relaxed": 0.57}, {"member": "cell 4, site 130", "note": "Its own metals are InZn.", "r²SCAN": 1.24, "HSE06": 1.04, "DD-PBE0": 0.66, "HISS": 0.59, "HSE06, relaxed": 1.0}, {"member": "cell 5, site 115", "note": "Its own metals are In2.", "r²SCAN": 1.26, "HSE06": 1.11, "DD-PBE0": 0.74, "HISS": 0.72, "HSE06, relaxed": 1.09}, {"member": "cell 5, site 95", "note": "Its own metals are In2Zn.", "r²SCAN": 1.52, "HSE06": 1.25, "DD-PBE0": 0.87, "HISS": 0.77, "HSE06, relaxed": 1.23}, {"member": "cell 6, site 120", "note": "Its own metals are InZn.", "r²SCAN": 1.5, "HSE06": 1.26, "DD-PBE0": 0.88, "HISS": 0.79, "HSE06, relaxed": 1.21}, {"member": "cell 6, site 144", "note": "Its own metals are InMgZn.", "r²SCAN": 1.24, "HSE06": 1.32, "DD-PBE0": 0.96, "HISS": 1.06, "HSE06, relaxed": 1.3}], "agreement": {"margin": 0.05, "all methods": {"on_each_member's_sign": {"agree": 12, "disagree": 0}, "on_each_pair's_order": {"agree": 46, "disagree": 5, "too_close_to_tell": 15}}, "HSE06 against r²SCAN": {"on_each_member's_sign": {"agree": 12, "disagree": 0}, "on_each_pair's_order": {"agree": 48, "disagree": 3, "too_close_to_tell": 15}, "mean_difference": -0.128, "mean_absolute_difference_as_percent_of_the_mean_size": 11.2, "mean_absolute_difference_in_changes_between_members_as_percent_of_their_mean_size": 27.0}, "DD-PBE0 against r²SCAN": {"on_each_member's_sign": {"agree": 12, "disagree": 0}, "on_each_pair's_order": {"agree": 48, "disagree": 3, "too_close_to_tell": 15}, "mean_difference": -0.495, "mean_absolute_difference_as_percent_of_the_mean_size": 39.0, "mean_absolute_difference_in_changes_between_members_as_percent_of_their_mean_size": 29.7}, "HISS against r²SCAN": {"on_each_member's_sign": {"agree": 12, "disagree": 0}, "on_each_pair's_order": {"agree": 46, "disagree": 5, "too_close_to_tell": 15}, "mean_difference": -0.507, "mean_absolute_difference_as_percent_of_the_mean_size": 39.9, "mean_absolute_difference_in_changes_between_members_as_percent_of_their_mean_size": 46.2}, "HSE06, relaxed against r²SCAN": {"on_each_member's_sign": {"agree": 12, "disagree": 0}, "on_each_pair's_order": {"agree": 48, "disagree": 3, "too_close_to_tell": 15}, "mean_difference": -0.162, "mean_absolute_difference_as_percent_of_the_mean_size": 13.5, "mean_absolute_difference_in_changes_between_members_as_percent_of_their_mean_size": 27.3}}}, {"quantity": "the energy at charge −1 of the hydroxyl beside trapped electrons, over H⁻'s, in eV", "methods_and_checks": ["Plane-wave PAW DFT, in periodic amorphous cells of 52 to 72 metal atoms that a learned potential quenched and r²SCAN relaxed. r²SCAN found the structures, and the hybrids are single points there. DD-PBE0 has 1/ε∞ of exact exchange, and HISS is a double range-separated hybrid. \"HSE06, relaxed\" is no single point, but has each structure converged again in HSE06. At each charge DFT relaxed starting structures about the site, and for a full shell that stayed there a learned potential proposed more. The lowest form at the site was taken, which needn't be the lowest in the cell. Where hops were searched, it then settled, step by step, into any lower minimum that it reaches with its electrons kept, either over less than 0.2 eV or, if that minimum is no hop away, by a way no higher than its lowest hop. Values are for the settled form unless they say otherwise. H was searched throughout one sphere, of radius 3.5 Å about an O, so its forms lie at different places. At +1 it's a hydroxyl. At −1 it was searched as H⁻ on metal, and separately as a hydroxyl beside two electrons that metals trap within 4.2 Å of the H, and a level takes the lower of those in each method unless it says otherwise. That second search mostly began by drawing two metals together as the O between them made way, or by making room for a lone pair on any Sn, Sb or Ge. It had no learned potential, hops or settling, so how fast its form arises is unknown, and charge 0 wasn't started from it. A formation energy has the Fermi level at the conduction edge, counts O from ½O₂ and H from ½H₂ at rest, and has Kumagai and Oba's correction for a charge's images. A level (q/q′) is the Fermi level at which those charges tie. Levels are counted from the same method's conduction edge in the perfect cell, with its atoms at rest, so a negative one is in the gap and a positive one in the band. A site that has no such form, as one that traps nothing, has no value. A random sample of defects was repeated, across some tens of amorphous oxides of In or Sn with various other cations. From each method's conduction edge, 136 levels lay on average 0.53 eV higher in r²SCAN than in the RPA with G₀W₀'s edge, and 0.38 higher in HSE06 (20 and 14% of G₀W₀'s gap). DD-PBE0's and HISS's differed from the RPA's by 2 and 4% of it (root mean squares), though their gaps are 19 and 23% wider. None of those was a one-electron level, or that of a hydroxyl's own search. Shallow forms may ionise in a larger cell. Nothing that this method gives for defects in this film has been checked against measurements. Against six measured amorphous oxides with Sn or Mg, HSE06's gaps were on average 31% too narrow, and HISS's and DD-PBE0's 12 and 15% off (root mean squares). What follows is of the same method in oxides of In, Ga and Zn alone. We found no measured thermodynamic level or formation energy of this defect in an amorphous film, so those and their trends with composition are unchecked. r²SCAN and HSE06 make H a shallow donor in crystalline ZnO, In₂O₃ and β-Ga₂O₃, as H or muonium is observed to be, while DD-PBE0 and HISS put its (+1/−1) level 0.3 eV under β-Ga₂O₃'s conduction edge. In dense amorphous InGaZnO₄ each method makes the lowest H⁺ stabler than the lowest H⁻ up to the conduction edge, in all eight cells, and in HSE06 no neutral atom was stable at any of 58 sites, as measured carriers and muons imply. A hydroxyl beside two trapped electrons, which was searched after that check, is stabler than the cell's lowest H⁺ at the edge in one of them in DD-PBE0 and HISS, and in none in r²SCAN or HSE06. With no bar set, H⁻'s filled level there (at the 50 or so sites where it stood out from the valence band) was on average 27% shallower in HSE06 than a measured state that grows with H but may be OH's, and 3 to 6% deeper in HISS and DD-PBE0. Five of hydrogen's harmonic wavenumbers in crystalline ZnO and In₂O₃ were 5.3% from measured ones in r²SCAN (root mean square, with the stretches' anharmonicity taken out), which just misses our bar of 5%. HSE06's gap of amorphous InGaZnO₄ is 21% under measured ones, and DD-PBE0's and HISS's are 8 to 9% over."], "members": [{"member": "cell 1, site 150", "r²SCAN": -0.49, "HSE06": -0.56, "DD-PBE0": -0.54, "HISS": -0.43, "HSE06, relaxed": -0.54}, {"member": "cell 1, site 90", "note": "Its defect led to a lower form of the cell. Its trapped form is shallow in r²SCAN.", "r²SCAN": -0.6, "HSE06": -0.49, "DD-PBE0": -0.42, "HISS": -0.05, "HSE06, relaxed": -0.52}, {"member": "cell 2, site 137", "r²SCAN": -0.65, "HSE06": -0.88, "DD-PBE0": -0.87, "HISS": -0.91, "HSE06, relaxed": -0.91}, {"member": "cell 2, site 157", "r²SCAN": -0.18, "HSE06": -0.29, "DD-PBE0": -0.29, "HISS": -0.29}, {"member": "cell 3, site 73", "note": "Its trapped form is shallow in r²SCAN.", "r²SCAN": 0.31, "HSE06": 0.2, "DD-PBE0": 0.24, "HISS": 0.42, "HSE06, relaxed": 0.17}, {"member": "cell 3, site 80", "note": "Its trapped form is shallow in r²SCAN.", "r²SCAN": -0.71, "HSE06": -0.72, "DD-PBE0": -0.68, "HISS": -0.42, "HSE06, relaxed": -0.75}, {"member": "cell 4, site 116", "note": "Its trapped form is shallow in r²SCAN.", "r²SCAN": -0.3, "HSE06": -0.32, "DD-PBE0": -0.3, "HISS": -0.18, "HSE06, relaxed": -0.31}, {"member": "cell 4, site 130", "r²SCAN": -1.07, "HSE06": -0.98, "DD-PBE0": -0.95, "HISS": -0.64, "HSE06, relaxed": -0.98}, {"member": "cell 5, site 115", "r²SCAN": -0.51, "HSE06": -0.7, "DD-PBE0": -0.7, "HISS": -0.72, "HSE06, relaxed": -0.73}, {"member": "cell 5, site 95", "r²SCAN": -0.43, "HSE06": -0.35, "DD-PBE0": -0.34, "HISS": -0.17, "HSE06, relaxed": -0.36}, {"member": "cell 6, site 120", "HSE06": -0.64, "DD-PBE0": -0.6, "HISS": -0.26, "HSE06, relaxed": -0.62}, {"member": "cell 6, site 144", "note": "Its trapped form is shallow in r²SCAN.", "r²SCAN": -1.02, "HSE06": -1.32, "DD-PBE0": -1.33, "HISS": -1.37, "HSE06, relaxed": -1.33}]}, {"quantity": "the barrier of the lowest hop found at charge +1 (the proton moves to another O), in eV", "methods_and_checks": ["Plane-wave PAW DFT, in periodic amorphous cells of 52 to 72 metal atoms that a learned potential quenched and r²SCAN relaxed. r²SCAN found the structures, and the hybrids are single points there. DD-PBE0 has 1/ε∞ of exact exchange, and HISS is a double range-separated hybrid. \"HSE06, relaxed\" is no single point, but has each structure converged again in HSE06. At each charge DFT relaxed starting structures about the site, and for a full shell that stayed there a learned potential proposed more. The lowest form at the site was taken, which needn't be the lowest in the cell. Where hops were searched, it then settled, step by step, into any lower minimum that it reaches with its electrons kept, either over less than 0.2 eV or, if that minimum is no hop away, by a way no higher than its lowest hop. Values are for the settled form unless they say otherwise. H was searched throughout one sphere, of radius 3.5 Å about an O, so its forms lie at different places. At +1 it's a hydroxyl. At −1 it was searched as H⁻ on metal, and separately as a hydroxyl beside two electrons that metals trap within 4.2 Å of the H, and a level takes the lower of those in each method unless it says otherwise. That second search mostly began by drawing two metals together as the O between them made way, or by making room for a lone pair on any Sn, Sb or Ge. It had no learned potential, hops or settling, so how fast its form arises is unknown, and charge 0 wasn't started from it. A hop moves an O or H by over 1.5 Å to another site, or changes what an H is bonded to. It keeps any trapped electrons at every minimum and saddle on its way, and in r²SCAN has a barrier back of at least 0.15 eV. Its barrier is r²SCAN's highest saddle over the start, with no zero-point energy or correction for images. Where it has several, those within 0.1 eV of that one were tested too, and some lower ones, as where its prefactor is large. Its rate adds the waiting time over any of them that lengthens the wait by a quarter or more in some method. An untested one may still be the slowest. A rate is along that one way, and counts no time in any minimum but the start. A hop's end may fall further. A single hop may be undone, so these aren't the activation energies of diffusion. A hop is a site's lowest of its sort in r²SCAN, even where the defect would sooner ionise. A site has no value where none of that sort was converged, and may have none where its search suggests a lower one, so those that have one needn't be typical. Nor has it one in a method in which the hop is shallow, with a filled level at its start or a counted saddle over the conduction edge or within 0.3 eV of it. A random sample of defects was repeated, across some tens of amorphous oxides of In or Sn with various other cations. Against the RPA at the same structures, 227 barriers differed by 14% of their mean in r²SCAN, 8% in HSE06, 7% in DD-PBE0 and 18% in HISS (root mean squares). On average r²SCAN's were 7% lower, and HISS's 7% higher. The following tests are of the same methods in amorphous In–Ga–Zn oxides, and not in this film. Converged again in cells eight times as large, in r²SCAN at the lower cutoff, 61 barriers moved by 0.10 eV (root mean square; 12% of their mean), and most where the defect rearranges the film widely. Nine more had saddles whose filled level lay over r²SCAN's conduction edge or within 0.3 eV of it, and at least four of those ionised. Even with their electrons kept at the defect, the nine fell by 25% on average (17% in HSE06 at those structures), and two by over 75%. Nothing that this method gives for defects in this film has been checked against measurements. Against six measured amorphous oxides with Sn or Mg, HSE06's gaps were on average 31% too narrow, and HISS's and DD-PBE0's 12 and 15% off (root mean squares). What follows is of the same method in oxides of In, Ga and Zn alone. We found no measurement of single hops in a film, or of H⁻'s, so only H⁺'s long-range diffusion was tested. For H⁺ in crystalline In₂O₃, HSE06's diffusivity at 450 °C was 6 times the measured one, within our bar of 30 times, but its activation energy was 44% (0.21 eV) too high, which misses our bar of 25%. In amorphous InGaZnO₄, HSE06's diffusivity (a geometric mean of eight cells) was off from four measured ones by a factor of 12 (from the logarithms' root mean square), within the bar of 30, being about 12 times too low at 100 °C and 19 times too high at 400. Its activation energy was 54% (0.44 eV) over the slope through those four, which misses the bar of 25%, and the other methods' were 46 to 68% over. The search was widened after the first comparison, in which HSE06 had a factor of 14 and 61%. The four are from one study, by way of a later paper's figure, of films rich in H whose ratio we took to be 1:1:1, and don't lie on one line: deuterium's slope up to 200 °C is 0.89 eV, and H's from 300 °C is 1.29. In crystalline ZnO, where we set no bar as measured slopes disagree, HSE06's diffusivity at 300 °C was about 85 times two measured ones, which traps may lower. Models of films' anneals and transistors' drift that were built on like calculations have missed their tests against measurements."], "members": [{"member": "cell 1, site 150", "note": "Its own metals are In2.", "r²SCAN": 0.59, "HSE06": 0.69, "DD-PBE0": 0.69, "HISS": 0.76, "HSE06, relaxed": 0.69}, {"member": "cell 1, site 90", "note": "Its own metals are InMg2. Its defect led to a lower form of the cell.", "r²SCAN": 0.97, "HSE06": 0.97, "DD-PBE0": 0.99, "HISS": 1.07, "HSE06, relaxed": 0.96}, {"member": "cell 2, site 137", "note": "Its own metals are InMg2.", "r²SCAN": 1.02, "HSE06": 0.86, "HISS": 0.72, "HSE06, relaxed": 0.86}, {"member": "cell 2, site 157", "note": "Its own metals are In2Mg.", "r²SCAN": 0.51, "HSE06": 0.46, "DD-PBE0": 0.45, "HISS": 0.42, "HSE06, relaxed": 0.47}, {"member": "cell 3, site 73", "note": "Its own metals are In2Mg.", "r²SCAN": 0.33, "HSE06": 0.35, "DD-PBE0": 0.36, "HISS": 0.45, "HSE06, relaxed": 0.35}, {"member": "cell 3, site 80", "note": "Its own metals are In2Mg.", "r²SCAN": 0.5, "HSE06": 0.59, "DD-PBE0": 0.6, "HISS": 0.65, "HSE06, relaxed": 0.59}, {"member": "cell 4, site 116", "note": "Its own metals are In2Mg.", "r²SCAN": 0.76, "HSE06": 0.81, "DD-PBE0": 0.82, "HISS": 0.87}, {"member": "cell 4, site 130", "note": "Its own metals are In3.", "r²SCAN": 0.32, "HSE06": 0.36, "DD-PBE0": 0.38, "HISS": 0.44, "HSE06, relaxed": 0.37}, {"member": "cell 5, site 115", "note": "Its own metals are In2Mg.", "r²SCAN": 0.31, "HSE06": 0.32, "DD-PBE0": 0.33, "HISS": 0.37, "HSE06, relaxed": 0.32}, {"member": "cell 5, site 95", "note": "Its own metals are InMg.", "r²SCAN": 0.27, "HSE06": 0.34, "DD-PBE0": 0.35, "HISS": 0.44, "HSE06, relaxed": 0.34}, {"member": "cell 6, site 120", "note": "Its own metals are In2Mg.", "r²SCAN": 0.35, "HSE06": 0.31, "DD-PBE0": 0.32, "HISS": 0.31, "HSE06, relaxed": 0.31}, {"member": "cell 6, site 144", "note": "Its own metals are InZn2.", "r²SCAN": 0.61, "HSE06": 0.6, "DD-PBE0": 0.6, "HISS": 0.56, "HSE06, relaxed": 0.62}]}, {"quantity": "the barrier of the lowest hop found at charge −1 (H moves among the metals), in eV", "methods_and_checks": ["Plane-wave PAW DFT, in periodic amorphous cells of 52 to 72 metal atoms that a learned potential quenched and r²SCAN relaxed. r²SCAN found the structures, and the hybrids are single points there. DD-PBE0 has 1/ε∞ of exact exchange, and HISS is a double range-separated hybrid. \"HSE06, relaxed\" is no single point, but has each structure converged again in HSE06. At each charge DFT relaxed starting structures about the site, and for a full shell that stayed there a learned potential proposed more. The lowest form at the site was taken, which needn't be the lowest in the cell. Where hops were searched, it then settled, step by step, into any lower minimum that it reaches with its electrons kept, either over less than 0.2 eV or, if that minimum is no hop away, by a way no higher than its lowest hop. Values are for the settled form unless they say otherwise. H was searched throughout one sphere, of radius 3.5 Å about an O, so its forms lie at different places. At +1 it's a hydroxyl. At −1 it was searched as H⁻ on metal, and separately as a hydroxyl beside two electrons that metals trap within 4.2 Å of the H, and a level takes the lower of those in each method unless it says otherwise. That second search mostly began by drawing two metals together as the O between them made way, or by making room for a lone pair on any Sn, Sb or Ge. It had no learned potential, hops or settling, so how fast its form arises is unknown, and charge 0 wasn't started from it. A hop moves an O or H by over 1.5 Å to another site, or changes what an H is bonded to. It keeps any trapped electrons at every minimum and saddle on its way, and in r²SCAN has a barrier back of at least 0.15 eV. Its barrier is r²SCAN's highest saddle over the start, with no zero-point energy or correction for images. Where it has several, those within 0.1 eV of that one were tested too, and some lower ones, as where its prefactor is large. Its rate adds the waiting time over any of them that lengthens the wait by a quarter or more in some method. An untested one may still be the slowest. A rate is along that one way, and counts no time in any minimum but the start. A hop's end may fall further. A single hop may be undone, so these aren't the activation energies of diffusion. A hop is a site's lowest of its sort in r²SCAN, even where the defect would sooner ionise. A site has no value where none of that sort was converged, and may have none where its search suggests a lower one, so those that have one needn't be typical. Nor has it one in a method in which the hop is shallow, with a filled level at its start or a counted saddle over the conduction edge or within 0.3 eV of it. A random sample of defects was repeated, across some tens of amorphous oxides of In or Sn with various other cations. Against the RPA at the same structures, 227 barriers differed by 14% of their mean in r²SCAN, 8% in HSE06, 7% in DD-PBE0 and 18% in HISS (root mean squares). On average r²SCAN's were 7% lower, and HISS's 7% higher. The following tests are of the same methods in amorphous In–Ga–Zn oxides, and not in this film. Converged again in cells eight times as large, in r²SCAN at the lower cutoff, 61 barriers moved by 0.10 eV (root mean square; 12% of their mean), and most where the defect rearranges the film widely. Nine more had saddles whose filled level lay over r²SCAN's conduction edge or within 0.3 eV of it, and at least four of those ionised. Even with their electrons kept at the defect, the nine fell by 25% on average (17% in HSE06 at those structures), and two by over 75%. Nothing that this method gives for defects in this film has been checked against measurements. Against six measured amorphous oxides with Sn or Mg, HSE06's gaps were on average 31% too narrow, and HISS's and DD-PBE0's 12 and 15% off (root mean squares). What follows is of the same method in oxides of In, Ga and Zn alone. We found no measurement of single hops in a film, or of H⁻'s, so only H⁺'s long-range diffusion was tested. For H⁺ in crystalline In₂O₃, HSE06's diffusivity at 450 °C was 6 times the measured one, within our bar of 30 times, but its activation energy was 44% (0.21 eV) too high, which misses our bar of 25%. In amorphous InGaZnO₄, HSE06's diffusivity (a geometric mean of eight cells) was off from four measured ones by a factor of 12 (from the logarithms' root mean square), within the bar of 30, being about 12 times too low at 100 °C and 19 times too high at 400. Its activation energy was 54% (0.44 eV) over the slope through those four, which misses the bar of 25%, and the other methods' were 46 to 68% over. The search was widened after the first comparison, in which HSE06 had a factor of 14 and 61%. The four are from one study, by way of a later paper's figure, of films rich in H whose ratio we took to be 1:1:1, and don't lie on one line: deuterium's slope up to 200 °C is 0.89 eV, and H's from 300 °C is 1.29. In crystalline ZnO, where we set no bar as measured slopes disagree, HSE06's diffusivity at 300 °C was about 85 times two measured ones, which traps may lower. Models of films' anneals and transistors' drift that were built on like calculations have missed their tests against measurements."], "members": [{"member": "cell 1, site 150", "note": "Its own metals are In.", "r²SCAN": 0.59, "HSE06": 0.65, "DD-PBE0": 0.66, "HISS": 0.73, "HSE06, relaxed": 0.65}, {"member": "cell 1, site 90", "note": "Its own metals are MgZn. Its defect led to a lower form of the cell. In r²SCAN it would probably ionise first.", "r²SCAN": 1.18, "HSE06": 1.24, "DD-PBE0": 1.26, "HISS": 1.41, "HSE06, relaxed": 1.25}, {"member": "cell 2, site 137", "note": "Its own metals are In2.", "r²SCAN": 1.02, "HSE06": 1.01, "DD-PBE0": 1.01, "HISS": 1.03, "HSE06, relaxed": 1.0}, {"member": "cell 2, site 157", "note": "Its own metals are In3Mg.", "r²SCAN": 0.41, "HSE06": 0.31, "DD-PBE0": 0.3, "HISS": 0.15, "HSE06, relaxed": 0.31}, {"member": "cell 3, site 73", "note": "Its own metals are Zn2. In r²SCAN it would probably ionise first.", "HSE06": 1.48, "DD-PBE0": 1.48, "HISS": 1.57, "HSE06, relaxed": 1.48}, {"member": "cell 3, site 80", "note": "Its own metals are In2. In r²SCAN it would probably ionise first.", "r²SCAN": 1.09, "HSE06": 1.13, "DD-PBE0": 1.14, "HISS": 1.23, "HSE06, relaxed": 1.12}, {"member": "cell 4, site 116", "note": "Its own metals are InZn.", "r²SCAN": 1.21, "HSE06": 1.22, "DD-PBE0": 1.23, "HISS": 1.32, "HSE06, relaxed": 1.22}, {"member": "cell 4, site 130", "note": "Its own metals are InZn.", "r²SCAN": 0.42, "HSE06": 0.38, "DD-PBE0": 0.38, "HISS": 0.37, "HSE06, relaxed": 0.38}, {"member": "cell 5, site 115", "note": "Its own metals are In2.", "DD-PBE0": 0.64, "HISS": 0.65}, {"member": "cell 5, site 95", "note": "Its own metals are In2Zn.", "r²SCAN": 0.35, "HSE06": 0.43, "DD-PBE0": 0.44, "HISS": 0.53, "HSE06, relaxed": 0.42}, {"member": "cell 6, site 120", "note": "Its own metals are InZn.", "r²SCAN": 0.39, "HSE06": 0.5, "DD-PBE0": 0.52, "HISS": 0.71, "HSE06, relaxed": 0.51}, {"member": "cell 6, site 144", "note": "Its own metals are InMgZn.", "r²SCAN": 0.72, "HSE06": 0.61, "DD-PBE0": 0.59, "HISS": 0.43, "HSE06, relaxed": 0.61}]}, {"quantity": "the barrier of the lowest hop found at charge −1 (from H on metal to a hydroxyl), in eV", "methods_and_checks": ["Plane-wave PAW DFT, in periodic amorphous cells of 52 to 72 metal atoms that a learned potential quenched and r²SCAN relaxed. r²SCAN found the structures, and the hybrids are single points there. DD-PBE0 has 1/ε∞ of exact exchange, and HISS is a double range-separated hybrid. \"HSE06, relaxed\" is no single point, but has each structure converged again in HSE06. At each charge DFT relaxed starting structures about the site, and for a full shell that stayed there a learned potential proposed more. The lowest form at the site was taken, which needn't be the lowest in the cell. Where hops were searched, it then settled, step by step, into any lower minimum that it reaches with its electrons kept, either over less than 0.2 eV or, if that minimum is no hop away, by a way no higher than its lowest hop. Values are for the settled form unless they say otherwise. H was searched throughout one sphere, of radius 3.5 Å about an O, so its forms lie at different places. At +1 it's a hydroxyl. At −1 it was searched as H⁻ on metal, and separately as a hydroxyl beside two electrons that metals trap within 4.2 Å of the H, and a level takes the lower of those in each method unless it says otherwise. That second search mostly began by drawing two metals together as the O between them made way, or by making room for a lone pair on any Sn, Sb or Ge. It had no learned potential, hops or settling, so how fast its form arises is unknown, and charge 0 wasn't started from it. A hop moves an O or H by over 1.5 Å to another site, or changes what an H is bonded to. It keeps any trapped electrons at every minimum and saddle on its way, and in r²SCAN has a barrier back of at least 0.15 eV. Its barrier is r²SCAN's highest saddle over the start, with no zero-point energy or correction for images. Where it has several, those within 0.1 eV of that one were tested too, and some lower ones, as where its prefactor is large. Its rate adds the waiting time over any of them that lengthens the wait by a quarter or more in some method. An untested one may still be the slowest. A rate is along that one way, and counts no time in any minimum but the start. A hop's end may fall further. A single hop may be undone, so these aren't the activation energies of diffusion. A hop is a site's lowest of its sort in r²SCAN, even where the defect would sooner ionise. A site has no value where none of that sort was converged, and may have none where its search suggests a lower one, so those that have one needn't be typical. Nor has it one in a method in which the hop is shallow, with a filled level at its start or a counted saddle over the conduction edge or within 0.3 eV of it. A random sample of defects was repeated, across some tens of amorphous oxides of In or Sn with various other cations. Against the RPA at the same structures, 227 barriers differed by 14% of their mean in r²SCAN, 8% in HSE06, 7% in DD-PBE0 and 18% in HISS (root mean squares). On average r²SCAN's were 7% lower, and HISS's 7% higher. The following tests are of the same methods in amorphous In–Ga–Zn oxides, and not in this film. Converged again in cells eight times as large, in r²SCAN at the lower cutoff, 61 barriers moved by 0.10 eV (root mean square; 12% of their mean), and most where the defect rearranges the film widely. Nine more had saddles whose filled level lay over r²SCAN's conduction edge or within 0.3 eV of it, and at least four of those ionised. Even with their electrons kept at the defect, the nine fell by 25% on average (17% in HSE06 at those structures), and two by over 75%. Nothing that this method gives for defects in this film has been checked against measurements. Against six measured amorphous oxides with Sn or Mg, HSE06's gaps were on average 31% too narrow, and HISS's and DD-PBE0's 12 and 15% off (root mean squares). What follows is of the same method in oxides of In, Ga and Zn alone. We found no measurement of single hops in a film, or of H⁻'s, so only H⁺'s long-range diffusion was tested. For H⁺ in crystalline In₂O₃, HSE06's diffusivity at 450 °C was 6 times the measured one, within our bar of 30 times, but its activation energy was 44% (0.21 eV) too high, which misses our bar of 25%. In amorphous InGaZnO₄, HSE06's diffusivity (a geometric mean of eight cells) was off from four measured ones by a factor of 12 (from the logarithms' root mean square), within the bar of 30, being about 12 times too low at 100 °C and 19 times too high at 400. Its activation energy was 54% (0.44 eV) over the slope through those four, which misses the bar of 25%, and the other methods' were 46 to 68% over. The search was widened after the first comparison, in which HSE06 had a factor of 14 and 61%. The four are from one study, by way of a later paper's figure, of films rich in H whose ratio we took to be 1:1:1, and don't lie on one line: deuterium's slope up to 200 °C is 0.89 eV, and H's from 300 °C is 1.29. In crystalline ZnO, where we set no bar as measured slopes disagree, HSE06's diffusivity at 300 °C was about 85 times two measured ones, which traps may lower. Models of films' anneals and transistors' drift that were built on like calculations have missed their tests against measurements."], "members": [{"member": "cell 2, site 137", "note": "Its own metals are In2.", "r²SCAN": 0.88, "HSE06": 0.89, "DD-PBE0": 0.91, "HISS": 1.06, "HSE06, relaxed": 0.89}, {"member": "cell 4, site 116", "note": "Its own metals are InZn.", "r²SCAN": 0.76, "HSE06": 0.8, "DD-PBE0": 0.82, "HISS": 0.98, "HSE06, relaxed": 0.8}, {"member": "cell 4, site 130", "note": "Its own metals are InZn.", "HSE06": 0.7, "DD-PBE0": 0.73, "HISS": 0.9, "HSE06, relaxed": 0.69}], "agreement": {"margin": 0.05, "all methods": {"on_each_member's_sign": {"agree": 3, "disagree": 0}, "on_each_pair's_order": {"agree": 3, "disagree": 0}}, "DD-PBE0 against HSE06": {"on_each_member's_sign": {"agree": 3, "disagree": 0}, "on_each_pair's_order": {"agree": 3, "disagree": 0}, "mean_difference": 0.0233, "mean_absolute_difference_as_percent_of_the_mean_size": 2.9, "mean_absolute_difference_in_changes_between_members_as_percent_of_their_mean_size": 5.3}, "HISS against HSE06": {"on_each_member's_sign": {"agree": 3, "disagree": 0}, "on_each_pair's_order": {"agree": 3, "disagree": 0}, "mean_difference": 0.183, "mean_absolute_difference_as_percent_of_the_mean_size": 23.0, "mean_absolute_difference_in_changes_between_members_as_percent_of_their_mean_size": 15.8}, "HSE06, relaxed against HSE06": {"on_each_member's_sign": {"agree": 3, "disagree": 0}, "on_each_pair's_order": {"agree": 3, "disagree": 0}, "mean_difference": -0.00333, "mean_absolute_difference_as_percent_of_the_mean_size": 0.4, "mean_absolute_difference_in_changes_between_members_as_percent_of_their_mean_size": 5.3}, "r²SCAN against HSE06": {"on_each_member's_sign": {"agree": 2, "disagree": 0}, "on_each_pair's_order": {"agree": 1, "disagree": 0}, "mean_difference": -0.025, "mean_absolute_difference_as_percent_of_the_mean_size": 3.0, "mean_absolute_difference_in_changes_between_members_as_percent_of_their_mean_size": 33.3}}}]}